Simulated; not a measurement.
{"formula": "BaCu2V2O8", "space_group": "I-42d", "property": "phonon spectrum", "method": {"name": "harmonic phonons by finite displacements in r²SCAN", "program": "The DFT code for the forces and phonopy 4.13 for the interpolation, with our own scripts for the force constants and sums", "known_error": "In our tests of r²SCAN on magnetic insulators, mostly with a U, the highest optical frequency at Γ, without any longitudinal shift, was typically 1% from the measured one and at worst 35% (17 crystals), and the entropy, which lacks the spins' part, up to 22% too low (4)."}, "notes": ["The force constants are from frozen waves at 5 distinct wavevectors, on a superlattice that is at least 16 Å across.", "Its magnetic state has less symmetry than its space group, as has any distortion that comes with it, which can split modes, and where it makes two kinds of one named point, the softer is listed.", "The LO–TO splitting is from Born charges and ε∞ found by perturbation theory with PBEsol+U, on the crystal as relaxed in PBEsol+U, with a U of 7 eV on Cu and 2.4 eV on V, so the longitudinal modes and the highest frequency are less sure than the rest.", "The sums over the modes are given whether or not the crystal survives to each temperature, and leave out anharmonicity, thermal expansion and the spins' part.", "An instability between the calculated wavevectors could be missed, as could a weak one to a uniform strain.", "The Debye temperature is that of a Debye spectrum with the same mean frequency, and can lie far from the usual one, which rests on the sound waves.", "The dispersion's lines are in the reciprocal axes of the conventional cell, and run from Γ up to the wave that doubles the primitive cell. A point with * is interpolated, which is least sure for the lowest branches, and can make a real mode imaginary. At ζ = 0 the longitudinal modes have their shift for that direction. The moments make some equivalent directions unlike. Each line is only one of those, and its indices don't say which. Only the lowest and the highest modes are listed, and … stands for the rest.", "Wavevectors q are in the reciprocal axes of the conventional cell. After ≡ comes the shortest equivalent one.", "The remaining notes are on the crystal's structure and ground state.", "r²SCAN can choose the wrong magnetic order, or give one to a crystal that really has none."], "caution": "The crystal's structure or ground state is in some doubt; see the notes after the results.", "values": {"has_imaginary_modes": false, "highest_frequency_cm-1": 921, "optical_frequencies_at_gamma_cm-1": [47, 65, 65, 67, 74, 75, 75, 89, 92, 92, 98, 98, 99, 102, 104, 105, 105, 106, 123, 123, 124, 127, 127, 131, 131, 131, 133, 133, 138, 142, 147, 148, 148, 156, 157, 164, 169, 169, 180, 181, 181, 185, 185, 186, 193, 193, 194, 196, 196, 201, 203, 205, 205, 207, 207, 219, 219, 220, 220, 221, 227, 239, 245, 247, 247, 252, 267, 267, 269, 277, 277, 279, 279, 291, 292, 294, 300, 314, 316, 316, 324, 325, 331, 337, 343, 346, 353, 353, 357, 368, 368, 371, 373, 377, 379, 382, 382, 390, 390, 392, 403, 407, 407, 409, 426, 429, 431, 431, 431, 439, 439, 439, 450, 451, 453, 454, 461, 461, 469, 482, 482, 671, 677, 723, 723, 743, 743, 753, 757, 765, 767, 768, 780, 783, 806, 806, 810, 818, 824, 826, 826, 855, 857, 857, 859, 875, 878, 878, 880, 880, 882, 904, 921], "frequencies_at_zone_boundary_cm-1": {"q = (1/2, 1/2, 0)": [37, 37, 60, 60, 68, 68, 69, 69, 72, 72, 86, 86, 89, 89, 95, 95, 99, 99, 107, 107, 116, 116, 121, 121, 127, 127, 132, 132, 134, 134, 140, 140, 144, 144, 153, 153, 161, 161, 163, 163, 172, 172, 179, 179, 186, 186, 191, 191, 193, 193, 197, 197, 201, 201, 207, 207, 211, 211, 215, 215, 223, 223, 226, 226, 237, 237, 249, 249, 262, 262, 274, 274, 278, 278, 282, 282, 292, 292, 296, 296, 317, 317, 323, 323, 332, 332, 342, 342, 345, 345, 352, 352, 364, 364, 373, 373, 378, 378, 383, 383, 388, 388, 394, 394, 416, 416, 418, 418, 421, 421, 434, 434, 437, 437, 448, 448, 453, 453, 456, 456, 465, 465, 482, 482, 674, 674, 728, 728, 741, 741, 760, 760, 768, 768, 778, 778, 811, 811, 816, 816, 822, 822, 832, 832, 852, 852, 858, 858, 874, 874, 876, 876, 901, 901, 915, 915], "q = (0, 0, 1) ≡ (1, 0, 0)": [52, 52, 54, 54, 65, 65, 74, 74, 78, 78, 79, 79, 99, 99, 100, 100, 104, 104, 108, 108, 116, 116, 116, 116, 118, 118, 122, 122, 130, 130, 138, 138, 145, 145, 162, 162, 163, 163, 169, 169, 171, 171, 172, 172, 185, 185, 193, 193, 198, 198, 199, 199, 204, 204, 206, 206, 209, 209, 217, 217, 218, 218, 223, 223, 240, 240, 242, 242, 259, 259, 272, 272, 284, 284, 284, 284, 287, 287, 295, 295, 321, 321, 324, 324, 339, 339, 342, 342, 342, 342, 352, 352, 359, 359, 363, 363, 374, 374, 382, 382, 397, 397, 401, 401, 413, 413, 416, 416, 417, 417, 434, 434, 444, 444, 445, 445, 452, 452, 455, 455, 465, 465, 480, 480, 674, 674, 725, 725, 743, 743, 763, 763, 775, 775, 778, 778, 814, 814, 815, 815, 827, 827, 833, 833, 852, 852, 857, 857, 865, 865, 880, 880, 903, 903, 911, 911], "q = (1/2, 0, 1/2)": [57, 58, 59, 61, 67, 67, 76, 77, 79, 83, 85, 89, 94, 96, 98, 99, 100, 104, 108, 108, 110, 111, 113, 118, 119, 123, 127, 128, 129, 130, 136, 140, 143, 144, 146, 146, 152, 152, 154, 158, 164, 165, 174, 174, 176, 181, 185, 186, 192, 194, 194, 199, 200, 203, 204, 209, 220, 223, 227, 232, 234, 237, 237, 243, 245, 247, 253, 253, 254, 262, 263, 265, 265, 268, 275, 281, 290, 292, 293, 297, 311, 322, 327, 327, 330, 331, 337, 340, 341, 346, 357, 358, 364, 365, 368, 372, 373, 376, 377, 378, 393, 394, 398, 398, 407, 409, 412, 415, 416, 423, 423, 429, 436, 436, 443, 444, 462, 463, 465, 469, 472, 472, 476, 477, 697, 702, 703, 710, 756, 757, 758, 761, 767, 770, 775, 778, 782, 788, 790, 798, 838, 841, 845, 852, 854, 857, 858, 865, 873, 873, 878, 884, 884, 899, 910, 913]}, "dispersion_cm-1": {"(ζ, 0, 0)": {"ζ = 0": [0, 0, 0, 47, 65, 67, 67, 74, 75, 75, 89, 92, 92, 98, 99, 102, 104, "…", 880, 882, 904, 917, 921], "ζ = 1/2*": [29, 37, 52, 56, 65, 67, 68, 71, 76, 77, 83, 88, 90, 92, 96, "…", 880, 893, 907, 913, 916], "ζ = 1": [52, 52, 54, 54, 65, 65, 74, 74, 78, 78, 79, 79, 99, 99, 100, 100, 103, 103, 108, 108, 116, 116, 116, 116, 118, 118, 122, 122, 130, 130, "…", 857, 857, 865, 865, 880, 880, 903, 903, 911, 911]}, "(ζ, ζ, 0)": {"ζ = 0": [0, 0, 0, 47, 65, 67, 67, 74, 75, 75, 89, 92, 92, 98, 99, 102, 104, "…", 880, 882, 904, 917, 921], "ζ = 1/4*": [23, 27, 41, 50, 65, 67, 67, 72, 74, 78, 88, 90, 92, 94, 95, "…", 878, 890, 905, 916, 918], "ζ = 1/2": [37, 37, 60, 60, 68, 68, 69, 69, 72, 72, 86, 86, 89, 89, 95, 95, 99, 99, 107, 107, 116, 116, 121, 121, 127, 127, 132, 132, 134, 134, "…", 858, 858, 874, 874, 876, 876, 901, 901, 915, 915]}, "(0, 0, ζ)": {"ζ = 0": [0, 0, 0, 58, 65, 65, 67, 74, 75, 75, 89, 92, 92, 98, 98, 99, 102, 105, 105, 106, 109, "…", 880, 880, 882, 901, 904, 921], "ζ = 1/2*": [53, 53, 64, 64, 66, 71, 76, 76, 82, 82, 89, 89, 90, 92, 96, 96, 100, 105, 105, 110, 111, "…", 886, 895, 895, 895, 919], "ζ = 1": [52, 52, 54, 54, 65, 65, 74, 74, 78, 78, 79, 79, 99, 99, 100, 100, 103, 103, 108, 108, 116, 116, 116, 116, 118, 118, 122, 122, 130, 130, "…", 857, 857, 865, 865, 880, 880, 903, 903, 911, 911]}}, "density_of_states": {"bin_width_cm-1": 50, "percent_of_modes": [1, 10, 12, 11, 9, 8, 6, 9, 8, 5, 0, 0, 0, 1, 2, 6, 4, 6, 2]}, "mean_frequency_cm-1": 365, "mean_frequency_by_element_cm-1": {"Ba": 94, "Cu": 202, "V": 411, "O": 428}, "debye_temperature_of_the_mean_frequency_K": 700, "widest_gap_cm-1": 188, "branch_groups": [{"branches": 80, "range_cm-1": [0, 300], "kinetic_energy_percent": {"O": 45, "Cu": 25, "V": 15, "Ba": 15}}, {"branches": 44, "range_cm-1": [311, 483], "kinetic_energy_percent": {"O": 82}}, {"branches": 4, "range_cm-1": [671, 728], "kinetic_energy_percent": {"O": 70, "V": 29}}, {"branches": 28, "range_cm-1": [741, 921], "kinetic_energy_percent": {"O": 77, "V": 23}}], "zero_point_energy_meV_per_atom": 67.9, "vibrational_free_energy_meV_per_atom": {"50 K": 68, "100 K": 66, "200 K": 55, "298 K": 37, "600 K": -55, "1000 K": -231}, "vibrational_entropy_J_per_K_mol_atoms": {"50 K": 1.7, "100 K": 5.9, "200 K": 14.3, "298 K": 21.2, "600 K": 36.0, "1000 K": 48.0}, "isochoric_heat_capacity_J_per_K_mol_atoms": {"50 K": 3.6, "100 K": 8.9, "200 K": 15.4, "298 K": 18.9, "600 K": 22.9, "1000 K": 24.1}, "isochoric_specific_heat_at_298_K_J_per_g_K": 0.496, "mean_on_site_force_constant_N_per_m": {"Ba": 89, "Cu": 202, "V": 754, "O": 231}, "rms_displacement_along_one_axis_at_298_K_Å": {"Ba": 0.098, "Cu": 0.085, "V": 0.075, "O": 0.099}, "rms_displacement_along_one_axis_at_0_K_Å": {"Ba": 0.039, "Cu": 0.042, "V": 0.039, "O": 0.06}, "rms_displacement_by_axis_at_298_K_Å": {"Ba": {"c": 0.1, "perpendicular to c": 0.097}, "Cu": {"c": 0.07, "perpendicular to c": 0.092}, "V": {"c": 0.074, "perpendicular to c": 0.076}, "O": {"c": 0.093, "perpendicular to c": 0.101}}}, "structure": {"cell": {"a": 12.83, "c": 8.095}, "sites": [["Ba", "4a", 0, 0, 0], ["Ba", "4b", 0, 0, 0.5], ["Cu", "16e", 0.1575, 0.176, 0.2568], ["V", "8d", 0.4481, 0.25, 0.125], ["V", "8d", 0.9016, 0.25, 0.125], ["O", "16e", 0.021, 0.663, 0.0321], ["O", "16e", 0.0244, 0.6594, 0.5245], ["O", "16e", 0.1285, 0.1832, 0.4887], ["O", "16e", 0.1728, 0.6768, 0.269]], "relaxed_in": "r²SCAN", "starting_structure": "a measured one from the Crystallography Open Database"}, "ground_state": {"method": "r²SCAN", "program": "dft", "energy_above_hull_meV_per_atom": 1, "magnetic_order": "antiferromagnetic"}, "notes_on_the_results": {"notes": ["The optical frequencies at Γ are without the shift of the longitudinal modes, which takes none above the highest.", "The zone's boundary is listed only where a wave doubles the cell. The softest mode there has 58% of its kinetic energy on Ba, 16% on O, 14% on Cu and 12% on V. Ba moves furthest.", "The forces are those of its calculated antiferromagnetic order at 0 K.", "The remaining notes are on the crystal's structure and ground state.", "Without a U, the gap in r²SCAN of a compound with moments on an open d shell can be several times too narrow."]}, "run_times": {"this_property": ["r²SCAN single point, 355 runs (spin-polarised): from 60 s (52 atoms, 32 k-points) to 4.5 min (104 atoms, 16 k-points) on 16 vCPUs (AMD EPYC), summing to 15 h.", "PBEsol+U single point, 3 runs (52 atoms, spin-polarised): from 31 s (3×3×3 k-mesh) to 72 s (60 k-points) on 16 vCPUs (AMD EPYC), summing to 2.3 min.", "PBEsol+U search for the lowest filling of the orbitals (52 atoms, 2×2×2 k-mesh, spin-polarised, light settings): 2.5 min on 4 vCPUs (AMD EPYC).", "PBEsol+U relaxation (52 atoms, 3×3×3 k-mesh, spin-polarised, 6 steps): 78 s on 16 vCPUs (AMD EPYC).", "PBEsol+U single point with band energies, 2 runs (52 atoms, 60 k-points, spin-polarised): 2.0 min (bands at 50 k-points) and 3.0 min (bands at 76 k-points) on 16 vCPUs (AMD EPYC).", "PBEsol+U DFPT permittivity and Born charges with their ground state (52 atoms, 32 k-points, further k-points of its own for the field's response, spin-polarised): 5.0 min on 16 vCPUs (AMD EPYC).", "phonopy, phonon spectrum and thermal properties from given force constants (52 atoms): 59 s on 4 vCPUs (Intel Xeon).", "phonopy, phonon density of states from given force constants (52 atoms): 18 s on 4 vCPUs (Intel Xeon).", "phonopy, phonon dispersion from given force constants (52 atoms): 3 s on 4 vCPUs (Intel Xeon).", "Together these used 239 vCPU-hours."]}}